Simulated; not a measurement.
{"film": "amorphous In–Ga–Zn oxide (In:Ga:Zn = 1:1:2)", "defect": "one H in an oxygen vacancy", "method": "Plane-wave PAW DFT in VASP 6.6.1, with the potentials In_d, Ga_d_GW, Zn, O and H, at 450 eV, in a periodic amorphous cell of about 72 metal atoms, made self-consistent at the one k-point (¼, ¼, ¼). Each run begins with a rough one in PBEsol, which in a charged cell gives a BRMIX warning, as it starts from neutral atoms. Every run is a single point at a structure that r²SCAN relaxed in our DFT code, in a cell that a learned potential had quenched. A defect's structure is a minimum from a search about one site. It needn't be the lowest there, nor its charge the stable one. The cell has one defect for about 100 O, and a uniform background cancels any charge. Its O are matched to the perfect film's by the least movement, which also names any vacant site, and a distance from the defect is from the nearest of that site and its H. r²SCAN and LAK are meta-GGAs, and HSE06 is a screened hybrid. A quadrupole coupling, as NMR sees it, is C_Q = eQV_zz/h, where V_zz is the largest principal value in size of the electric field gradient at the nucleus, with the atoms at rest and no spin. η is that tensor's asymmetry, from 0 to 1, and near 1 the sign of C_Q means little. Q is 2.85783 for ²H, −25.58 for ¹⁷O, 772 for ¹¹⁵In, 107 for ⁷¹Ga and 122 for ⁶⁷Zn, in mb (Pyykkö, Mol. Phys. 116, 1328, 2018), the last good to 8%. The cores are frozen, so their polarisation is left out. The atoms described are any H, any hydroxyl's O, the nearest metal to any H on metal and, where electrons are trapped, the nearby metal or pair of metals whose spheres gain most s electrons in r²SCAN. Beside an H, those must also match the metals that hold the electrons in our DFT code. If that leaves no O or no metal, the most changed one is added, which is that within 4 Å whose 1s level the defect moves most, up or down. In, Ga and Zn count as bonded to O within 2.65, 2.35 and 2.5 Å, and to H within 2.45, 2.2 and 2.25, and H to O within 1.3.", "film's_making": "The film is modelled by 8 cubic, periodic and stoichiometric cells of 162 atoms, with no surface and no hydrogen of their own. A learned potential cooled each from a melt, at 30 K/ps from 1,900 to 700 K, at no pressure. Most compositions were cooled more slowly, but those like this one then tend to crystallise. r²SCAN relaxed the cells to zero pressure, though a cube keeps a shear stress of about 1 GPa, and aged them: it put a vacancy (neutral, and +2) or a proton at each O, or a hydride beside each metal atom, relaxed, undid that and relaxed again, and kept any form that was over 0.04 eV lower with no O–O or metal–metal bond. A wider search can still find lower ones. A sputtered or ALD film isn't made so, and its structure may differ.", "known_errors": "Against PySCF's r²SCAN with all electrons in 11 small molecules, the gradients at In, Ga and Zn were on average 10 to 12% too small with the usual potentials, and 2 to 4% with semicore ones, which free the next s and p shells. With either they were about 4% too small at O, and 3% too large at H. In four cells of amorphous InGaZnO₄, semicore potentials raised In's by 10%, Ga's by 9% and Zn's by 4%. No value here is corrected for that. In five defects' cells with the usual potentials, a cutoff of 600 eV or four k-points moved an element's in r²SCAN by under 1% on average. No larger cell was tried, and no second code has repeated a film.", "lab_check": "Against seven measured couplings of Zn, Ga and O in crystalline oxides and hydroxides, r²SCAN's median miss was 20%, which misses our bar of 15%, LAK's 20% and HSE06's 18%. r²SCAN's were 20 to 26% too small at three Ga, 43% at the one Zn, and up to 17% too large at three O. With semicore potentials, which we tried afterwards, its median miss was 18%. We found none at In or H, or in a film.", "series": "Quadrupole couplings: single H atoms in oxygen vacancies in amorphous In–Ga–Zn oxide (In:Ga:Zn = 1:1:2)", "cell": {"name": "cell 3, site 120", "atoms_with_no_defect": "In18 Ga18 Zn36 O90", "side_Å": 12.61, "film's_density_g/cm³": 5.67}, "charge": "−1", "hydrogen_is": "H on metal", "metals_about_the_vacant_site_in_the_perfect_film": "InZn2", "atoms_within_4_Å_of_the_defect_or_described_below,_by_their_numbers_in_this_cell,_xyz_in_Å": "the vacant site: 1.11 -0.20 1.38; H 161: 0.00 0.00 0.00; Zn 44: -0.04 1.26 0.95; Zn 43: 1.03 -1.81 1.58; In 10: 1.60 0.02 3.28; In 5: -1.00 -1.40 -1.28; O 100: 1.04 -1.17 -1.80; O 76: -0.02 1.57 2.88; Zn 52: 2.16 0.36 -1.41; O 73: -1.78 1.96 0.32; O 126: -0.56 -2.55 0.62; Zn 55: -0.92 1.82 -1.80; O 93: 3.38 0.68 0.15; O 123: 2.83 -2.23 0.41; O 97: 1.12 1.86 -1.98; O 155: -1.73 0.24 -2.44; Zn 71: 4.09 -0.89 1.21; O 92: 1.31 2.78 0.63; Ga 19: 3.03 2.21 1.08; O 83: 2.74 2.01 2.90; O 108: 3.80 -0.48 3.06; O 142: -2.55 -0.74 2.05; O 119: -2.87 -1.82 -0.49; Ga 18: -2.91 1.07 1.49; O 124: -0.55 -2.30 3.73; O 150: 1.89 -3.57 2.55; Zn 38: 0.93 3.25 2.69; Ga 35: -2.46 -2.55 1.17; Zn 70: 2.50 -2.53 -1.63; O 82: 1.46 0.47 5.29", "about_this_form": ["In r²SCAN this form's highest filled level lies over the conduction edge or within 0.3 eV of it, so in a larger cell the band may take its electrons.", "Its H is bonded as at charge +1, and metals nearby trap the two further electrons. Except in Ga-rich films with no In, such forms nearly always lie over their site's form at +1 in HSE06, even with the Fermi level at the conduction edge."], "nuclei": [{"nucleus": "²H of atom 161", "is": "an H on metal", "neighbours_(and_how_many_O_each_metal_has)": "Zn at 1.58 Å (3 O), In at 2.14 Å (5 O); nearest O at 2.38 and 2.67 Å", "C_Q_MHz": {"r²SCAN": 0.075, "LAK": 0.078, "HSE06": 0.076}, "η": {"r²SCAN": 0.06, "LAK": 0.06, "HSE06": 0.07}}, {"nucleus": "¹⁷O of atom 73", "is": "the most changed O within 4 Å", "neighbours_(and_how_many_O_each_metal_has)": "Ga at 1.85 Å (4 O), Zn at 1.98 Å (3 O), Zn at 2.01 Å (4 O), Zn at 2.29 Å (4 O)", "from_the_defect_Å": 2.66, "in_the_perfect_film": "Ga at 1.87 Å (4 O), Zn at 1.89 Å (4 O), Zn at 2.12 Å (4 O), Zn at 2.23 Å (4 O)", "moved_from_there_Å": 0.23, "in_the_perfect_film_in_r²SCAN": {"C_Q_MHz": 3.08, "η": 0.47}, "C_Q_MHz": {"r²SCAN": -3.59, "LAK": -3.42, "HSE06": -3.77}, "η": {"r²SCAN": 0.7, "LAK": 0.64, "HSE06": 0.72}}, {"nucleus": "⁶⁷Zn of atom 44", "is": "the nearest metal to an H on metal", "neighbours": "O at 1.95, 1.98 and 2.07 Å; H at 1.58 Å; nearest metal Zn at 2.81 Å", "from_the_defect_Å": 1.58, "in_the_perfect_film": "O at 1.88, 1.89, 2.01 and 2.07 Å; nearest metal Zn at 2.76 Å", "moved_from_there_Å": 0.15, "in_the_perfect_film_in_r²SCAN": {"C_Q_MHz": -25.9, "η": 0.34}, "C_Q_MHz": {"r²SCAN": -24.2, "LAK": -24.6, "HSE06": -25.2}, "η": {"r²SCAN": 0.63, "LAK": 0.62, "HSE06": 0.63}}, {"nucleus": "¹¹⁵In of atom 10", "is": "a metal with a share of the trapped electrons", "neighbours": "O at 2.07, 2.27, 2.28 and 2.32 Å; nearest metal Zn at 2.56 Å", "from_the_defect_Å": 1.97, "in_the_perfect_film": "O at 2.03, 2.08, 2.12, 2.19 and 2.22 Å; nearest metal Zn at 2.99 Å", "moved_from_there_Å": 0.18, "s_electrons_gained_in_r²SCAN": 0.18, "in_the_perfect_film_in_r²SCAN": {"C_Q_MHz": 349, "η": 0.67}, "C_Q_MHz": {"r²SCAN": -422, "LAK": -433, "HSE06": -447}, "η": {"r²SCAN": 0.4, "LAK": 0.38, "HSE06": 0.39}}, {"nucleus": "⁶⁷Zn of atom 43", "is": "a metal with a share of the trapped electrons", "neighbours": "O at 2.00, 2.18 and 2.19 Å; nearest metal In at 2.56 Å", "from_the_defect_Å": 1.62, "in_the_perfect_film": "O at 1.88, 1.93, 2.03 and 2.17 Å; nearest metal Ga at 2.84 Å", "moved_from_there_Å": 0.52, "s_electrons_gained_in_r²SCAN": 0.07, "in_the_perfect_film_in_r²SCAN": {"C_Q_MHz": 30.7, "η": 0.27}, "C_Q_MHz": {"r²SCAN": -22.8, "LAK": -23.9, "HSE06": -23.9}, "η": {"r²SCAN": 0.78, "LAK": 0.78, "HSE06": 0.76}}], "other_atoms_within_4_Å": {"columns": "the atom (and its neighbours), its distance from the defect in Å, C_Q in MHz in the perfect film in r²SCAN, the same here in r²SCAN, LAK and HSE06, and η here in r²SCAN", "rows": ["In 5 (5 O and 1 H, was 5 O) 2.14 261 252 250 265 0.92", "O 100 (In2Zn2) 2.39 2.65 -2.23 -2.10 -2.32 0.86", "O 76 (InZn3) 2.58 1.22 2.07 2.02 2.06 0.94", "Zn 52 (4 O) 2.60 28.0 27.7 28.3 28.1 0.13", "O 126 (InGaZn2) 2.68 2.45 2.30 2.26 2.32 0.53", "Zn 55 (4 O) 2.72 -32.2 -35.2 -35.5 -37.0 0.87", "O 93 (GaZn3) 2.73 3.28 2.90 2.74 2.99 0.52", "O 123 (GaZn3) 2.84 1.88 2.02 1.98 2.10 0.93", "O 97 (GaZn3) 2.94 0.98 -1.12 -1.07 -1.13 0.50", "O 155 (In2Zn) 3.00 4.74 4.91 4.53 5.16 0.26", "Zn 71 (4 O) 3.07 -18.0 -18.6 -18.8 -19.5 0.38", "O 92 (Ga2Zn2) 3.09 3.18 2.80 2.67 2.91 0.08", "Ga 19 (4 O) 3.10 11.6 12.9 13.0 13.3 0.52", "O 83 (InGa2Zn) 3.14 3.35 3.25 3.12 3.37 0.77", "O 108 (InGaZn) 3.19 5.62 4.34 4.09 4.51 0.87", "O 142 (Ga3) 3.35 5.48 5.35 5.02 5.56 0.77", "O 119 (In2Ga) 3.43 4.21 4.46 4.11 4.72 0.42", "Ga 18 (4 O) 3.44 -11.4 15.2 15.3 15.8 0.41", "O 124 (GaZn2) 3.55 -3.35 -4.19 -4.05 -4.34 0.95", "O 150 (Ga2Zn2) 3.64 5.62 4.98 4.75 5.15 0.21", "Zn 38 (5 O) 3.70 -36.5 -32.9 -33.4 -34.3 0.76", "Ga 35 (5 O) 3.73 -26.7 -28.1 -28.5 -29.1 0.53", "Zn 70 (6 O) 3.91 8.6 -16.5 -17.0 -16.9 0.37", "O 82 (In2Ga) 3.99 5.41 5.14 4.69 5.44 0.40"]}, "run_times": ["r²SCAN ground state, with core levels and field gradients, in VASP, 2 runs (162 atoms): 491 to 551 s each on 16 vCPUs (Intel Xeon).", "LAK ground state, with core levels and field gradients, in VASP (162 atoms): 761 s on 16 vCPUs (AMD EPYC).", "HSE06 ground state, with core levels and field gradients, in VASP (162 atoms): 2,992 s on 16 vCPUs (AMD EPYC)."]}